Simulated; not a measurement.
{"formula": "BaMg2Si2", "space_group": "P4/nmm", "property": "orbital make-up of the electronic states", "method": {"name": "r²SCAN, with Löwdin's projections of the states", "program": "our DFT code", "known_error": "In our tests on 61 crystals, our DFT code and VASP agreed within 0.05 eV on a centre and 1 point on a share nine times in ten, but another choice of orbitals often changes a share by 10 to 60% of itself, and typically moves a centre by 0.1 eV, or by 0.3 for an early metal's d and 0.7 for a metal's p."}, "notes": ["Our DFT code projects the states on free atoms' orbitals, made orthogonal by Löwdin's method, and our own script averages over energy, so counts and shares are approximate.", "A shell's centre is the mean energy of the middle 80% of its filled states, over all its element's atoms, and its marks are the means around their 10% and 90% points. Its count includes its share of the bonds, so a formally empty shell has one too.", "Energies are from the Fermi level, and states are counted down to −17 eV. A shell may have gaps between its marks, so its centre is a mean and needn't be a level. Weight in a distant band can pull a mark far out, and the centre too.", "Densities of states are of both spins, and are converged to about 5%, except beside narrow peaks and in dips. Those at the Fermi level are averaged over about 0.1 eV, so beside a steep edge they take in its tail.", "The rest of the states lies in shells that aren't named, such as most elements' outer s, or in no orbital, as between the atoms. Most metals' empty p shells aren't projected on, so their neighbours' counts and shares take in part of that weight.", "The empty d shell of Ba is projected on for the shares, and not for the counts.", "The d shell of Ba is wide enough to take in part of the neighbours' states, so its weight at the Fermi level can be too high.", "These states are calculated without spin–orbit coupling, which would split Ba 5p."], "values": {"filled_shells": {"Ba 5p": {"electrons_per_atom": 6.0, "centre_eV": -13.68, "lower_mark_eV": -13.8, "upper_mark_eV": -13.1}, "Si 3p": {"electrons_per_atom": 4.0, "centre_eV": -2.14, "lower_mark_eV": -4.7, "upper_mark_eV": -0.7}}, "states_at_the_fermi_level_per_eV_per_atom": 0.17, "mean_states_per_eV_per_atom_in_ranges_from_the_fermi_level": {"−1.5 to 0 eV": 0.44, "−0.3 to 0 eV": 0.18, "0 to 0.3 eV": 0.17, "0 to 1.5 eV": 0.25}, "shares_at_the_fermi_level_percent": {"Si 3p": 70, "Ba 5d": 16, "the rest": 14}, "states_at_the_fermi_level_per_eV_per_atom_of_its_element": {"Ba 5d": 0.14, "Si 3p": 0.29}}, "structure": {"origin_choice": 2, "cell": {"a": 4.653, "c": 22.255}, "sites": [["Ba", "2c", 0.25, 0.25, 0.1273], ["Ba", "2c", 0.25, 0.25, 0.6201], ["Mg", "2a", 0.75, 0.25, 0], ["Mg", "2c", 0.25, 0.25, 0.4363], ["Mg", "4f", 0.75, 0.25, 0.2492], ["Si", "2b", 0.75, 0.25, 0.5], ["Si", "2c", 0.25, 0.25, 0.3144], ["Si", "2c", 0.25, 0.25, 0.8219], ["Si", "2c", 0.25, 0.25, 0.9314]], "relaxed_in": "r²SCAN", "starting_structure": "a guess, made by putting other elements into another crystal's structure, and relaxing or resizing it with learned potentials"}, "ground_state": {"method": "r²SCAN", "program": "our DFT code", "energy_above_hull_meV_per_atom": 24, "magnetic_order": "none"}, "notes_on_the_results": {"notes": ["Within 1.5 eV of the Fermi level the density of states, per eV and atom and averaged over about 0.1 eV, is highest (0.78) at −1.45 eV. It stays above half of that from −2.78 to −0.73 eV, which reaches beyond those 1.5 eV. Within 1.5 eV of the Fermi level it is lowest (0.12) at +0.40 eV.", "The remaining notes are on the crystal's structure and ground state.", "The crystal lies 24 meV per atom above another structure of this formula, a measured one (COD 7222654) in space group I4/mmm."]}, "run_times": {"this_property": ["Our DFT code, r²SCAN single point with density of states, 2 runs (20 atoms, 192 k-points, 588-point k-mesh for the density of states): 22 to 30 s each on 16 vCPUs (AMD EPYC).", "Of these, the runs added for the analysis of the shells (methods run: r²SCAN) used 8.0 vCPU-minutes.", "Of these, the runs added for the analysis of the Fermi level (methods run: r²SCAN) used 5.9 vCPU-minutes.", "A calculation may also rest on runs that weren't added for it."]}}